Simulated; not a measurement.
{"formula": "CaH2", "space_group": "Pnma", "property": "point defect", "of": {"defect": "Li on Ca's site"}, "method": {"name": "r²SCAN supercell at one k-point, searched from several starting structures in PBEsol, corrected for its size, and set against HSE06's band edges", "program": "VASP 6.6.1, with our DFT code for the band edges and the permittivity, and pydefect 0.10.1 for the correction", "known_error": "Twenty-four acceptors' levels were 0.26 eV from measured ones on average, and mostly too deep; formation energies were 0.5 eV off for Schottky and Frenkel pairs, nearly all in halides, and a like calculation of neutral oxygen vacancies was 0.8 eV off."}, "notes": ["Charges from +1 to −1 were calculated, in a supercell of 72 atoms whose images lie 9.6 Å apart. There, at one mean-value k-point, away from Γ, VASP relaxed ten defect structures with PBEsol, and then, with r²SCAN, the best at each charge that the defect held. A relaxation stops, often at its first step in the second functional, once it is predicted to gain under 4 meV more in the first or 8 meV in the second, and that gain is counted. One that runs out of steps may have up to 50 meV left. The size correction (after Kumagai and Oba) uses a static permittivity of 10.5 to 11.1 by axis.", "This Li has no valence electron left to give once the defect's charge is −1, so at +1 the further holes are on the host's atoms. Only the nearest neighbours are listed, so longer bonds may be left out. HSE06 often makes so wide a gap too narrow, by a few tenths of an eV or, in the widest, by over 2 eV, so levels may lie further from one edge or both than is given, and one just inside the true gap may be missed. The edges' error also passes into the formation energies of charged states, and of those with a shallow or localised carrier.", "The remaining notes are on the crystal's structure and ground state.", "The gap in r²SCAN is typically 20 to 30% too narrow, by our tests."], "caution": "Some of these results are doubtful; see the notes after them.", "values": {"host_band_gap_eV": 4.05, "stable_charges": [1, -1], "transition_levels": [{"charges": "+1/-1", "above_valence_band_eV": 1.6, "below_conduction_band_eV": 2.46}], "formation_energy_with_fermi_level_at_valence_band_top_eV": {"+1": 0.63, "-1": 3.83}, "formation_energy_with_fermi_level_in_mid_gap_eV": 1.8, "growth_for_these_energies": {"favours_the_defect": "most", "chemical_potentials_from_elements_at_0_K_eV": {"Li": -0.23, "Ca": -0.6}, "in_equilibrium_with": ["H₂ gas at 1000 K and 1 bar", "solid LiH from the Materials Project"]}}, "structure": {"cell": {"a": 5.888, "b": 3.555, "c": 6.759}, "sites": [["Ca", "4c", 0.2392, 0.25, 0.1111], ["H", "4c", 0.3557, 0.25, 0.4278], ["H", "4c", 0.4737, 0.25, 0.8238]], "relaxed_in": "r²SCAN", "starting_structure": "a measured one from the Crystallography Open Database"}, "ground_state": {"method": "r²SCAN", "program": "our DFT code", "energy_above_hull_meV_per_atom": 0, "magnetic_order": "none"}, "notes_on_the_results": {"notes": ["Aligned by the mean electrostatic potential, HSE06's valence-band top lies 0.34 eV below r²SCAN's, and its conduction-band bottom 0.21 eV above r²SCAN's, whose gap is 3.50 eV with the supercell's settings. Unless it is said below, a deep level stays put while those edges move, so its depth changes by that edge's shift.", "The level (+1/−1) takes more than one electron at once (negative U), and there the charge 0 lies 0.58 eV higher with its hole self-trapped (and its self-interaction taken out).", "At a charge of −1, it has 4 H at 1.96 to 2.30 Å, where Ca had 9 H at 2.24 to 2.61 Å (of which 5 H are now 2.49 to 2.98 Å away), and lies 0.4 Å off the site. At a charge of +1, it has 7 H at 1.93 to 2.65 Å, where Ca had 9 H at 2.24 to 2.61 Å (of which 2 H are now 2.84 to 3.44 Å away), and lies 0.7 Å off the site, and one H atom has moved 1.5 Å towards the defect's site, and two H have formed a bond of 0.78 Å.", "At a charge of 0 the hole is trapped on the sites of two H that were 2.79 Å apart and have joined into H₂, and its level is taken to move with the valence-band top. The orbital beside those two H is unlike the valence band's, so a better functional would move the two differently, and the energy is less certain than usual. Zero-point motion, which is large for H, is left out.", "These further numbers aren't settled. The distortion that traps the hole costs 2.59 eV, so that its light would peak at 0.45 eV.", "With the Fermi level at the valence-band top, the formation energy is 2.81 eV at a charge of 0. By these runs that charge is never stable.", "H₂ is taken as no richer than at 1000 K and 1 bar, and all else is at 0 K. With the Fermi level less than 0.23 eV below the conduction-band bottom its energy is below zero, so it would form until it had pushed the Fermi level back.", "The remaining notes are on the crystal's structure and ground state.", "Only estimates put some other structures of this formula higher, so one may still be lower. They rest partly on a stored DFT result in VASP's r²SCAN, shifted by a fit to the scale of our DFT code's r²SCAN, and partly on a structure that a learned potential relaxed, and DFT didn't."]}, "run_times": {"this_property": ["Our DFT code, r²SCAN single point (12 atoms, 60 k-points): 5 s on 4 vCPUs (AMD EPYC).", "Our DFT code, HSE06 single point with band energies (12 atoms, 54 k-points, bands at 5 k-points): 27 s on 16 vCPUs (AMD EPYC).", "Our DFT code, r²SCAN single point with band energies (12 atoms, 160 k-points, bands at 4 k-points): 8 s on 4 vCPUs (AMD EPYC).", "Our DFT code, r²SCAN DFPT Γ-point phonons, permittivity and Born charges with their ground state (12 atoms, 60 k-points, further k-points of its own for the field's response): 12 s on 16 vCPUs (AMD EPYC).", "pydefect, finite-size charge corrections, 37 runs: 2 to 4 s each on 4 vCPUs (AMD EPYC), summing to 1.7 min.", "Its runs, timed or not, include those on the perfect crystal, and any on an element, but not those behind its hull of competing phases."]}}